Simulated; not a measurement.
{"step": "AlH(iPr-amd)* → Al(iPr-amd)* + H*", "abbreviations": {"iPr-amd": "N,N'-diisopropylacetamidinate, C8H17N2"}, "face": "θ-CuAl₂(101)", "about": "Part of a network of reactions for the thermal atomic layer deposition of CuAl2 on itself. The slab was cut from the crystal at rev-vdW-DF2's lattice (a = 6.044, c = 4.870 Å), and is 6.3 Å thick, with its lowest 42% of atoms held and Al and Cu outermost. In rev-vdW-DF2 its surface energy is 20% above that of the lowest face that was tried, (001), at chemical potentials midway between those of the film's equilibria with its two neighbouring solids. In rev-vdW-DF2's tests of this slab with Cl, CO and an adatom, a finer k-mesh than the energies' moved an energy of adsorption by up to 0.03 eV (2.5%), a wider cell (where the site was the same) by 0.01 eV (1.1%), and more held layers by 0.11 eV (10.4%), where the percentages are of those energies' mean size. By rev-vdW-DF2's static energies this ending would take up more Al even at the film's Al-poor limit, so a lone fragment here binds to a face that would probably be partly covered. The film is taken to be this form of the crystal, though it may grow in another, or be amorphous.", "method": "Plane-wave PAW DFT in our DFT code. rev-vdW-DF2 made the structures and vibrations, from starts that learned potentials proposed, and r²SCAN+rVV10, optB88-vdW and RPBE are single points on those structures. optB88-vdW is close kin to rev-vdW-DF2, so their agreement shows little, and RPBE has no dispersion, so it binds large fragments too weakly. A star marks what is adsorbed. Each fragment is alone in its cell on a clean face, where a film that grows is crowded and rough. Energies are electronic, with no zero-point energy unless they say so. The slab is Al64Cu32, with its lowest 40 atoms held, in a cell of 1.88 nm² by 25 Å, with a dipole correction. Its k-mesh is 2×2 shifted for structures and 2×2 shifted for energies, which are extrapolated from a Gaussian smearing of 0.2 eV. Each energy had a search for lower electronic states. rev-vdW-DF2's also tested for a magnet, and the other methods have spin only where it found one. Wavenumbers are with the slab held still, so by the reduced mass the stretch of a bond to one of its atoms is too low, by up to about half where that atom is much the lighter. Reactants and products are each at their lowest found, and apart, from runs that aren't among those timed here. Atoms count as bonded within 1.22 times the sum of their covalent radii plus 0.1 Å, and hollows of different stacking aren't told apart.", "search": "The learned potential PET-MAD began 18 scans and 40 guesses with the bonds half made, and refined the lowest, which it also tried at 24 other places. Another learned potential climbed from 32 copies of the lowest tops. DFT tried 5 of the lowest paths, and a lower one may exist. Moves between sites and conformers are taken to be faster than the step. One calculator jumped between all these structures, which is the likely cause of any warning on its trajectory's energy.", "known_errors": ["Against 15 barriers of small molecules on Ru, Rh, Ir and NiAl, derived from measurements (three are those of functionals that match molecular beams, one of them RPBE), the mean absolute error was 0.41 eV (46% of the mean size) in rev-vdW-DF2, 0.50 (55%) in r²SCAN+rVV10, 0.35 (39%) in optB88-vdW and 0.16 (18%) in RPBE. On average rev-vdW-DF2 put the 7 from the gas 0.56 eV (77%) too low, the 5 splittings on the surface 0.29 eV (31%) too low and the 3 recombinations 0.28 eV (22%) too high. In rev-vdW-DF2, 29 differences between them of over 0.2 eV (0.87 on average) were 58% off, and 86% had the right sign. So rev-vdW-DF2 missed our pass mark (0.2 eV and 25%, with differences under 50% off and 85% right in sign). RPBE met it. Trends between faces are barely tested. No measured case had a halogen, a precursor or a large ligand, or was on Mo or a silicide.", "In all 26 whole reactions that were checked against tabulated enthalpies (of metal halides, carbonyls and RuO₄), all four methods put the way from the gaseous precursor to the film too far uphill, by a mean 1.6 to 1.9 eV a molecule (47% to 57% of the mean size). Their spread doesn't show this error, and how it's shared among the steps is unknown.", "A random 162 steps were searched again on PET-MAD alone, about three times as hard and from another seed. In rev-vdW-DF2 its top was over 0.1 eV lower (about 14% of a typical barrier) in 24, and that much higher in 11. Only 10 of the lower ones were converged saddles that lead to the products, and those were at most 0.5 eV lower.", "As a test of the program alone, VASP made r²SCAN+rVV10 single points on the same structures for 1099 steps of smaller fragments without spin. Its barriers differed from our DFT code's by a mean 0.004 eV (0.6% of their mean size), and by at most 0.03."], "outcome": "The top is a saddle that was converged on DFT's forces, with a negative curvature along its mode. DFT relaxations from its two sides gave the structures before and after it. Those could stop at 0.05 eV/Å, so either may be a shelf and no true minimum.", "top_above_the_reactants_eV": {"rev-vdW-DF2": 0.38, "r²SCAN+rVV10": 0.2, "optB88-vdW": 0.37, "RPBE": 0.38, "range": "0.18 eV, 54% of their mean size (0.18 eV without RPBE)"}, "reaction_energy_eV": {"rev-vdW-DF2": -0.02, "r²SCAN+rVV10": -0.13, "optB88-vdW": 0.05, "RPBE": 0.01, "range": "0.18 eV, of values near zero (0.18 eV without RPBE)", "signs": "differ"}, "rates": {"about": "By transition-state theory, at kT/h over the highest in free energy of the top and the two sides, with no tunnelling, diffusion or count of equivalent paths. Where two fragments meet, a constant is per site, and is to be multiplied by both coverages. The adsorbate's atoms vibrate harmonically on a rigid slab, with imaginary modes and those under 50 cm⁻¹ raised to that, which understates the entropy of what is loosely bound.", "°C": [200, 300, 400], "forward": {"rev-vdW-DF2_zero_point_change_to_the_top_eV": -0.03, "rev-vdW-DF2_prefactor_over_the_top_at_300_°C_per_s": "7.1e+12", "log10_rate_constant_per_s": {"rev-vdW-DF2": [9.2, 9.8, 10.3], "r²SCAN+rVV10": [11.0, 11.4, 11.6], "optB88-vdW": [9.2, 9.9, 10.4], "RPBE": [9.1, 9.8, 10.3], "range": [1.9, 1.6, 1.3], "range_without_RPBE": [1.8, 1.6, 1.3]}}, "backward": {"rev-vdW-DF2_zero_point_change_to_the_top_eV": -0.02, "rev-vdW-DF2_prefactor_over_the_top_at_300_°C_per_s": "1.1e+13", "log10_rate_constant_per_s": {"rev-vdW-DF2": [9.0, 9.7, 10.2], "r²SCAN+rVV10": [9.6, 10.3, 10.7], "optB88-vdW": [9.8, 10.4, 10.8], "RPBE": [9.2, 9.9, 10.4], "range": [0.8, 0.7, 0.6], "range_without_RPBE": [0.8, 0.7, 0.6]}}}, "in_rev-vdW-DF2": {"apart": {"AlH(iPr-amd)*": "Al to 1 Al and 1 Cu; H to 1 Al", "Al(iPr-amd)*": "Al to 3 Al and 1 Cu", "H*": "H to 1 Al and 1 Cu"}, "along_the_path": {"before": {"eV_against_the_top_on_the_structures_mesh": -0.13, "parting_Al1–H29_Å": 1.83, "bonded": "Al to 1 Al and 1 Cu; H to 1 Al"}, "top": {"eV_against_the_top_on_the_structures_mesh": 0.0, "parting_Al1–H29_Å": 2.57, "bonded": "Al to 2 Al and 1 Cu; H to 1 Al"}, "after": {"eV_against_the_top_on_the_structures_mesh": -0.28, "parting_Al1–H29_Å": 4.27, "bonded": "Al to 1 Al and 1 Cu; H to 1 Al and 1 Cu"}}, "at_the_top": {"bonds_to_the_slab_Å": {"Al1–Cu(s)": [2.25], "Al1–Al(s)": [2.96, 3.14], "H29–Al(s)": [1.64]}, "own_bonds_Å": {"Al1–C6": 2.33, "C2–C6": 1.5, "Al1–N7": 1.91, "C6–N7": 1.34, "N7–C8": 1.46, "C8–C10": 1.53, "C8–C14": 1.53, "Al1–N18": 1.91, "C6–N18": 1.35, "N18–C19": 1.46, "C19–C21": 1.53, "C19–C25": 1.53}, "bader_charge_e": 0.3, "bader_charges_e": {"Al1": 1.88, "C2": 0.02, "C6": 0.97, "N7": -1.38, "C8": 0.38, "C10": 0.02, "C14": 0.02, "N18": -1.38, "C19": 0.39, "C21": 0.02, "C25": 0.02}, "work_function_eV": {"clean": 4.58, "with_it": 3.52}, "d_band_centre_of_the_bonded_atoms_when_clean_eV": -3.3, "largest_move_of_a_slab_atom_Å": 0.15, "wavenumbers_cm-1": "165i 29 37 41 53 64 66 80 94 100 110 166 182 212 233 235 237 266 272 274 289 374 398 405 418 434 470 511 556 567 668 793 826 862 899 903 910 925 925 1004 1011 1075 1108 1118 1122 1150 1157 1247 1296 1315 1327 1343 1349 1350 1352 1370 1371 1407 1424 1427 1431 1432 1441 1443 1445 1450 1452 1458 1492 1628 2879 2909 2931 2934 2938 2944 2958 2995 3001 3007 3010 3011 3012 3012 3015 3019 3095", "structure_Å": "Al1 0.00 0.00 1.79; C2 -0.30 -0.84 5.51; H3 -1.31 -1.12 5.81; H4 0.38 -1.68 5.72; H5 0.03 0.01 6.13; C6 -0.22 -0.47 4.06; N7 -1.22 -0.50 3.17; C8 -2.61 -0.96 3.32; H9 -3.03 -0.85 2.30; C10 -2.71 -2.44 3.68; H11 -3.75 -2.77 3.59; H12 -2.10 -3.05 3.00; H13 -2.38 -2.65 4.71; C14 -3.44 -0.05 4.23; H15 -3.14 -0.11 5.28; H16 -4.50 -0.33 4.16; H17 -3.35 1.00 3.90; N18 0.91 -0.05 3.47; C19 2.23 0.02 4.08; H20 2.11 0.10 5.18; C21 2.94 1.28 3.59; H22 3.07 1.24 2.49; H23 3.94 1.36 4.04; H24 2.37 2.19 3.83; C25 3.03 -1.24 3.77; H26 3.18 -1.34 2.68; H27 2.51 -2.15 4.12; H28 4.03 -1.20 4.24; H29 0.44 -2.52 1.53; Cu(s) -0.02 0.14 -0.46; Al(s) -0.10 2.59 0.02; Al(s) 0.38 -2.25 -0.08"}}, "notes": ["Whatever has over nine atoms other than H is in a wider cell than the rest. Each energy is taken against its own cell's clean slab."], "run_times": ["a search for a fragment's poses with the learned potential PET-MAD (125 atoms): 1,665 s on 16 vCPUs (AMD EPYC).", "a search for a step's saddles with the learned potential PET-MAD (125 atoms): 2,182 s on 16 vCPUs (Intel Xeon).", "rev-vdW-DF2 search for a saddle and its ends in our DFT code, with the learned potential PET-MAD choosing the steps, 2 runs (125 atoms): 634 to 2,719 s each on 16 vCPUs (Intel Xeon).", "rev-vdW-DF2 relaxation of a slab in our DFT code (96 atoms): 142 s on 16 vCPUs (Intel Xeon).", "rev-vdW-DF2 single point on a slab in our DFT code, with a search for lower electronic states, 3 runs (96 to 125 atoms): 40 to 200 s each on 16 vCPUs (AMD EPYC, Intel Xeon).", "r²SCAN+rVV10 single point on a slab in our DFT code, with a search for lower electronic states, 2 runs (96 to 125 atoms): 112 to 136 s each on 16 vCPUs (AMD EPYC, Intel Xeon).", "optB88-vdW single point on a slab in our DFT code, with a search for lower electronic states, 2 runs (96 to 125 atoms): 31 to 49 s each on 16 vCPUs (AMD EPYC).", "RPBE single point on a slab in our DFT code, with a search for lower electronic states, 2 runs (96 to 125 atoms): 27 to 90 s each on 16 vCPUs (AMD EPYC, Intel Xeon).", "searches for saddles and their ends with a learned potential, and not DFT (125 atoms): 43 s on one shared H100.", "rev-vdW-DF2 force constants of an adsorbate by finite differences in our DFT code, 5 runs (125 atoms): 727 to 2,451 s each on 16 vCPUs (AMD EPYC, Intel Xeon)."]}